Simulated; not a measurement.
{"formula": "CdS", "space_group": "P6_3mc", "property": "a dopant's or impurity's charge states, levels and formation energy", "of": {"defect": "Mg on Cd's site"}, "series": ["Guests on Cd's site in CdS (P6_3mc)", "Mg on Cd's site in different crystals"], "results": {"r²SCAN+rVV10": {"method": {"name": "r²SCAN+rVV10 supercell at one k-point, searched from several starting structures in PBEsol, corrected for its size, and set against HSE06's band edges, with the energies of the states that are stable or nearly so from a larger supercell of 96 atoms", "program": "VASP 6.6.1 for the supercells and the alignment of the band edges, and our DFT code for the host's permittivities, gap in HSE06 and competing phases, with our own scripts for the search, the relaxations and the size correction", "known_error": "As it's run here, against 16 measured levels of s and p elements on a site (12 in Si or Ge), this method was 0.09 eV off on average, or 7% of the gap (34% at worst), where guessing mid-gap is 31% off. That passed our mark. It gave no value for 2 more. The tests of the method as it's run here weren't blind: the calculation, and our rules for which values count, were refined after results on those cases had been seen, though nothing was fitted to them. Formation energies were checked only for 8 interstitial 3d metals in Si, and were 0.43 eV (16%) from measured ones on average, and mostly too low.", "formation_energies": "They are VASP's, all raised by 0.06 eV, which is our DFT code's difference from it on single points at a charge of 0, each with its own elements. That is because VASP's PAW files here are lighter."}, "values": {"host_band_gap_in_HSE06_eV": 2.23, "stable_charges": [0], "transition_levels": [], "formation_energy_with_fermi_level_at_valence_band_top_eV": {"+2": 0.88, "0": 0.12}, "formation_energy_with_fermi_level_in_mid_gap_eV": 0.12, "growth_for_these_energies": {"favours_the_defect": "most", "chemical_potentials_from_elements_at_0_K_eV": {"Mg": -1.83, "Cd": 0.0}, "in_equilibrium_with": ["solid MgS from the Materials Project"]}}, "bader_charges": {"method": "Bader's partition of r²SCAN+rVV10's density in our DFT code, on VASP's structures and spins, in units of e. They are usually much smaller than formal charges.", "by_the_cell's_charge": {"0": {"guest": 1.68, "atom_that_it_replaces": 0.94, "nearest_neighbours": [{"element": "S", "count": 4, "mean_charge": -1.12, "in_the_perfect_crystal": -0.94}]}}}, "second_code": {"method": "Our DFT code repeated the stable states in r²SCAN+rVV10 as single points on VASP's structures and spins, with its own PAW files and its own energies of the elements. It then searched each for a lower electronic state, with the spin free and the atoms held. The structures, the band edges, any change in a larger supercell and any hydrogen-like estimate are taken from the first calculation, so those aren't checked.", "formation_energy_from_the_elements_in_mid_gap": {"VASP_eV": -1.77, "dft_eV": -1.71, "difference_as_percent": 3.3}, "search_by_charge": {"0": "It found no state more than 0.05 eV lower."}}}, "HSE06": {"method": {"name": "HSE06 supercell at one k-point, with the atoms relaxed from where r²SCAN+rVV10 left them after a search in PBEsol, and corrected for its size, with r²SCAN+rVV10's changes of energy in a larger supercell of 96 atoms", "program": "Our DFT code, after the semilocal runs in VASP 6.6.1, with our own scripts for the search, the relaxations and the size correction", "known_error": "As it's run here, against 18 measured levels of s and p elements on a site (13 in Si or Ge), this method was 0.08 eV off on average, or 9% of the gap (36% at worst), and mostly too high, where guessing mid-gap is 32% off. That passed our mark. The tests of the method as it's run here weren't blind: the calculation, and our rules for which values count, were refined after results on those cases had been seen, though nothing was fitted to them."}, "values": {"host_band_gap_eV": 2.23, "stable_charges": [0], "transition_levels": []}}, "DD-RSH-CAM": {"method": {"name": "DD-RSH-CAM supercell at one k-point, with the atoms relaxed from where r²SCAN+rVV10 left them after a search in PBEsol, and corrected for its size, with r²SCAN+rVV10's changes of energy in a larger supercell of 96 atoms", "program": "Our DFT code, after the semilocal runs in VASP 6.6.1, with our own scripts for the search, the relaxations and the size correction", "known_error": "As it's run here, against 16 measured levels of s and p elements on a site (13 in Si or Ge), this method was 0.10 eV off on average, or 10% of the gap (42% at worst), and mostly too high, where guessing mid-gap is 31% off. That passed our mark. It gave no value for 2 more. The tests of the method as it's run here weren't blind: the calculation, and our rules for which values count, were refined after results on those cases had been seen, though nothing was fitted to them."}, "values": {"host_band_gap_eV": 2.81, "stable_charges": [2, 0], "further_charges_may_be_stable": true, "transition_levels": [{"charges": "+2/0", "above_valence_band_eV": 0.1, "below_conduction_band_eV": 2.71}]}}}, "agreement": "The functionals r²SCAN+rVV10, HSE06 and DD-RSH-CAM disagree on whether this defect can turn positive (a donor level): in r²SCAN+rVV10 and HSE06 it is stable at a charge of 0; in DD-RSH-CAM at +2 and 0. A level counts here however deep it is, and needn't dope the crystal. Further charges may be stable in DD-RSH-CAM. No level has a value in two of them. These results aren't independent: the hybrids start from r²SCAN+rVV10's structures and spins, or from each other's, and try no other charge, and r²SCAN+rVV10 takes HSE06's band edges.", "formation_energy_from_the_elements_in_mid_gap": {"about": "The guest comes from its element at 0 K, and any atom that it replaces returns to its own, so no compound limits their chemical potentials. The Fermi level is in the middle of HSE06's gap, and each method has its own lowest charge there. The elements have r²SCAN's structures and magnetic orders in each method, but for weak moments and moves worth under 0.05 eV, and any change that r²SCAN found in a larger supercell is added in each. Unless it's noted otherwise, the r²SCAN and rev-vdW-DF2 values are VASP's, shifted by our DFT code's difference from it on single points in r²SCAN. The HSE06 value comes from the same code and supercells as its levels, with no dispersion forces. The rev-vdW-DF2 value comes from single points in VASP on r²SCAN's structures and spins, at each charge within 0.5 eV of the lowest in r²SCAN. HSE06's and rev-vdW-DF2's formation energies haven't been checked against measurements.", "r²SCAN+rVV10": {"program": "VASP, shifted towards our DFT code", "charge": 0, "energy_eV": -1.71}, "HSE06": {"program": "our DFT code", "charge": 0, "energy_eV": -1.62, "by_charge_with_fermi_level_at_valence_band_top_eV": {"0": -1.62}}, "rev-vdW-DF2": {"program": "VASP, shifted towards our DFT code", "charge": 0, "energy_eV": -1.74}, "agreement": {"on_the_sign": "they agree", "spread_eV": 0.12, "spread_as_percent_of_the_mean_size": 7}}, "explaining_quantities": {"about": "These are for the first supercell, and the charges that came out stable, except those whose energy is only an estimate. Each functional relaxes from the last one's structure, and stops once it's predicted to gain under 8 meV more (16 in r²SCAN, after its first step), so distances may be a few hundredths of an Å off its own minimum, or still the last one's. One k-point can split bonds that should be equal, by as much as 6% for a soft centre in a narrow gap, and so a splitting of that size doesn't show a real distortion. A guest's move off its site may be false too. Orbitals are Kohn–Sham ones at the supercell's one k-point, which misses the band edges, and count from that functional's own valence-band top with no correction for the cell's charge, so they aren't transition levels. The nearest atoms needn't all be bonded.", "host_band_edges_on_r²SCAN+rVV10's_structure_with_the_mean_potentials_aligned": {"r²SCAN+rVV10": {"valence_band_top_eV": 0.0, "conduction_band_bottom_eV": 1.6}, "HSE06": {"valence_band_top_eV": -0.38, "conduction_band_bottom_eV": 1.85}}, "host_static_permittivity_in_r²SCAN_principal_values": [8.5, 8.5, 9.1], "r²SCAN+rVV10": {"moments_and_shares": "within VASP's atomic spheres", "nearest_atoms_of_the_replaced_atom_Å": {"S": [2.53, 2.53, 2.53, 2.54]}, "by_charge": {"0": {"no_atom_moved_in_this_functional": true, "nearest_atoms_Å": {"S": [2.46, 2.47, 2.47, 2.47]}, "guest_off_its_site_Å": 0.01, "largest_move_of_a_host_atom_Å": 0.07, "the_cell's_moment_μB": 0, "highest_filled_orbital": {"eV": -0.2, "percent_on_the_guest": 0}, "lowest_empty_orbital": {"eV": 2.54, "percent_on_the_guest": 0}}}}, "HSE06": {"moments_and_shares": "Hirshfeld's and Voronoi's, in our DFT code", "nearest_atoms_of_the_replaced_atom_Å": {"S": [2.53, 2.53, 2.53, 2.54]}, "by_charge": {"0": {"nearest_atoms_Å": {"S": [2.45, 2.45, 2.45, 2.46]}, "guest_off_its_site_Å": 0.01, "largest_move_of_a_host_atom_Å": 0.09, "the_cell's_moment_μB": 0, "highest_filled_orbital": {"eV": -0.21, "percent_on_the_guest": 0}, "lowest_empty_orbital": {"eV": 3.18, "percent_on_the_guest": 1}}}}, "DD-RSH-CAM": {"moments_and_shares": "Hirshfeld's and Voronoi's, in our DFT code", "nearest_atoms_of_the_replaced_atom_Å": {"S": [2.53, 2.53, 2.53, 2.54]}, "by_charge": {"+2": {"nearest_atoms_Å": {"S": [2.34, 2.35, 2.46, 2.47]}, "guest_off_its_site_Å": 0.44, "largest_move_of_a_host_atom_Å": 1.07, "the_cell's_moment_μB": 0, "highest_filled_orbital": {"eV": -0.29, "percent_on_the_guest": 0}, "lowest_empty_orbital": {"eV": 3.45, "percent_on_the_guest": 1}}, "0": {"nearest_atoms_Å": {"S": [2.44, 2.44, 2.44, 2.44]}, "guest_off_its_site_Å": 0.01, "largest_move_of_a_host_atom_Å": 0.1, "the_cell's_moment_μB": 0, "highest_filled_orbital": {"eV": -0.22, "percent_on_the_guest": 0}, "lowest_empty_orbital": {"eV": 3.8, "percent_on_the_guest": 1}}}}}, "structure": {"host": {"relaxed_in": "r²SCAN+rVV10", "relaxed_by": "our DFT code", "cell": {"a": 4.144, "c": 6.736}, "sites": [["Cd", "2b", "1/3", "2/3", 0], ["S", "2b", "1/3", "2/3", 0.3768]], "starting_structure": "a measured one from the Crystallography Open Database"}, "defect_in_r²SCAN+rVV10": {"supercell_vectors_Å": [[8.287, 0.0, -6.736], [-4.144, 7.177, -6.736], [4.144, 7.177, 6.736]], "the_16_nearest_atoms_from_the_guest_by_charge_Å": {"0": [["S", -2.02, -1.17, -0.81], ["S", 0.0, 2.33, -0.81], ["S", 2.02, -1.17, -0.81], ["S", 0.02, 0.01, 2.47], ["Cd", -2.04, -1.18, 3.35], ["Cd", -2.05, -1.19, -3.35], ["Cd", 0.01, 2.39, -3.35], ["Cd", 2.08, -1.19, -3.35], ["Cd", 2.07, -1.19, 3.36], ["Cd", 0.01, 2.38, 3.36], ["Cd", 2.05, 3.57, 0.0], ["Cd", -4.12, -0.01, 0.0], ["Cd", -2.07, 3.57, 0.0], ["Cd", 4.13, -0.01, -0.01], ["Cd", -2.06, -3.58, -0.01], ["Cd", 2.07, -3.58, 0.0]]}}}, "notes": {"on all the methods": ["Charges from +2 to −2 were calculated, in a supercell of 48 atoms whose images lie 10.7 Å apart. There, at one mean-value k-point, away from Γ, VASP relaxed 24 defect structures with PBEsol, and then, with r²SCAN+rVV10, the best at each charge that the defect held. A relaxation stops, often at its first step in the second functional, once it is predicted to gain under 4 meV more in the first or 8 meV in the second (16 after its first step), and that gain is counted. One that runs out of steps may have up to 50 meV left. The size correction (after Kumagai and Oba) uses a static permittivity of 8.5 to 9.1 by axis. Of the structures in PBEsol, 4 began from random distortions, at a charge of 0. Where PBEsol left other forms near the best there, the lowest few were relaxed in r²SCAN+rVV10 too. Last, one in PBEsol began from the best structure of a nearby charge. That stage found no clearly lower state that is counted.", "An electron that might trap itself beside it wasn't sought.", "Only the nearest neighbours are listed, so longer bonds may be left out.", "Every value leaves out spin–orbit coupling, which in r²SCAN+rVV10 hardly changes the host's gap.", "The host was relaxed with its symmetry kept. On a coarser k-mesh that both codes took, VASP's gap with the supercell's PAW files differs from our DFT code's in HSE06 by −0.007 eV (−0.3%), and in DD-RSH-CAM by +0.011 eV (+0.4%).", "DD-RSH-CAM's share of exact exchange comes from the electronic permittivity in r²SCAN, and wasn't made self-consistent. Fitted to the screening in the random-phase approximation on r²SCAN's bands, its inverse range is 1.25 Å⁻¹.", "The search can still miss a lower structure. In 91 settled defects of a random sample, twelve further random starting structures at each charge that they held lowered the least energy at some Fermi level by over 0.1 eV in 11, in r²SCAN's first supercell. The median of those falls was 0.4 eV (17% of the gap), and the largest 1.9 eV. Counting unstable charges too, 27 of 424 states fell by over 0.1 eV. This record's values include no such further random structures.", "To scale any error here, 0.1 eV is 4.5% of this crystal's gap in HSE06. The tests and other runs of ours that the methods' notes cite mostly used earlier builds of the programs."], "on r²SCAN+rVV10": ["Aligned by the mean electrostatic potential, HSE06's valence-band top lies 0.38 eV below r²SCAN+rVV10's, and its conduction-band bottom 0.26 eV above r²SCAN+rVV10's, whose gap is 1.60 eV with the supercell's settings. Unless it is said below, a deep level stays put while those edges move, so its depth changes by that edge's shift.", "With r²SCAN+rVV10, VASP also relaxed the states that are stable or nearly so in a larger supercell, of 96 atoms whose images lie 13.5 Å apart, and corrected them likewise. That changed their energies by 0.00 eV at 0. The results include those changes, while the structures are the first cell's. Any other charge takes the change of the nearest one that was repeated. Counting from the valence-band top, the first cell alone gave no level in the gap.", "The defect is neutral at every Fermi level, with no level in the gap. No positive state was found to be stable in the gap (though the crossing (+2/0) lies only 0.38 eV inside the valence band).", "At a charge of 0, it has 4 S at 2.47 Å, where Cd had 4 S at 2.53 Å.", "At a charge of +2 it or the atoms near it can rearrange, but the best such structure that was found misses being stable by 0.77 eV where it comes nearest: it has 4 S at 2.35 to 2.47 Å, where Cd had 4 S at 2.53 Å, and lies 0.4 Å off the site, and 2 S atoms have moved 1.1 Å off their sites, and two S have formed a bond of 2.13 Å.", "The chemical potentials rest on energies at 0 K in r²SCAN+rVV10, by our DFT code, of the elements, the host and any competing phases, each relaxed within its symmetry and searched for lower magnetic states in small cells. Those phases were picked from lists of known and predicted crystals by earlier calculations and learned potentials' estimates, so one may have been missed. Unmeasured cells that seem to be only the host with a little of the guest weren't counted.", "The formation energy depends only on the difference between the two chemical potentials, and other pairs may give the same."], "on HSE06": ["Our DFT code then relaxed the perfect cell and two of the defect's structures in HSE06, on the same lattice but without dispersion forces. The perfect cell's atoms hardly moved. The valence-band top and the gap of 2.23 eV are HSE06's by our DFT code for the crystal's own cell, whose atoms were relaxed likewise, but on a k-mesh and with its symmetry kept. That hardly changed the gap.", "At each structure's end our DFT code searched for a lower electronic state, with the net spin free. The atoms were held in that search, so it can miss a state that is lower only once they have moved. For the states that count it found none more than 0.03 eV lower.", "With r²SCAN+rVV10, VASP also relaxed the states that are stable or nearly so in a larger supercell, of 96 atoms whose images lie 13.5 Å apart, and corrected them likewise. That changed their energies by 0.00 eV at 0. HSE06 wasn't run in that cell, and its energies at those charges are given the same changes. Any other charge takes the change of the nearest one that was repeated.", "The defect is neutral at every Fermi level, with no level found in the gap. No positive state was found to be stable in the gap (though the crossing (+2/0) lies only 0.23 eV inside the valence band). No negative state was found to be stable in the gap.", "Counting from the valence-band top, the study from r²SCAN+rVV10's energies, in the same gap, has no level in the gap.", "At a charge of 0, it has 4 S at 2.45 Å, where Cd had 4 S at 2.53 Å.", "At a charge of +2 it can rearrange, but the best such structure that was found misses being stable by 0.47 eV where it comes nearest: it has 4 S at 2.36 to 2.48 Å, where Cd had 4 S at 2.53 Å, and lies 0.4 Å off the site, and 2 S atoms have moved 1.1 Å off their sites, and two S have formed a bond of 2.12 Å.", "The defect's own relaxation in HSE06 gained 0.01 eV at +2 and 0.00 eV at 0."], "on DD-RSH-CAM": ["Our DFT code then relaxed the perfect cell and two of the defect's structures in DD-RSH-CAM, on the same lattice but without dispersion forces. The perfect cell's atoms hardly moved. The valence-band top and the gap of 2.81 eV are DD-RSH-CAM's by our DFT code for the crystal's own cell, whose atoms were relaxed likewise, but on a k-mesh and with its symmetry kept. That hardly changed the gap. DD-RSH-CAM's share of exact exchange falls from 100% at short range to 18% at long range, which is the inverse of the crystal's electronic permittivity, and is half way between at 0.4 Å.", "At each structure's end our DFT code searched for a lower electronic state, with the net spin free. The atoms were held in that search, so it can miss a state that is lower only once they have moved. For the states that count it found none more than 0.03 eV lower.", "With r²SCAN+rVV10, VASP also relaxed the states that are stable or nearly so in a larger supercell, of 96 atoms whose images lie 13.5 Å apart, and corrected them likewise. That changed their energies by 0.00 eV at 0. DD-RSH-CAM wasn't run in that cell, and its energies at those charges are given the same changes. Any other charge takes the change of the nearest one that was repeated.", "As the Fermi level rises through the gap, the defect's charge goes from +2 to 0. (+2/0) lies 0.10 eV above the valence-band top and 2.71 eV below the conduction-band bottom. It takes more than one electron at once, and there the charge +1 lies at most 0.10 eV higher (which is what a free hole adds to the charge of 0), so the size of any negative U isn't known. No negative state was found to be stable in the gap.", "Counting from the valence-band top, the study from r²SCAN+rVV10's energies, in HSE06's gap of 2.2 eV, has no level in the gap.", "At a charge of 0, it has 4 S at 2.44 Å, where Cd had 4 S at 2.53 Å. At a charge of +2, it has 4 S at 2.34 to 2.47 Å, where Cd had 4 S at 2.53 Å, and lies 0.4 Å off the site, and 2 S atoms have moved 1.1 Å off their sites, and two S have formed a bond of 2.11 Å.", "The defect's own relaxation in DD-RSH-CAM gained 0.01 eV at +2 and 0.01 eV at 0.", "That near the valence-band top, and at so high a charge, (+2/0) may not lie in the gap at all, given the error of the correction for the cell's size.", "This Mg has no valence electron left to give once the defect's charge is 0, so at +2 the further holes are on the host's atoms."]}, "run_times": ["HSE06 single point, with a search for lower states, in our DFT code (48 atoms): 164 s on 8 vCPUs (AMD EPYC).", "HSE06 relaxation, with a search for lower states, in our DFT code, 3 runs (48 atoms): 53 to 393 s each on 8 vCPUs (AMD EPYC, Intel Xeon).", "HSE06 band edges of the host in our DFT code (4 atoms): 5 s on 16 vCPUs (AMD EPYC).", "HSE06 relaxation of the host's own cell in our DFT code (4 atoms): 7 s on 8 vCPUs (AMD EPYC).", "DD-RSH-CAM single point, with a search for lower states, in our DFT code (48 atoms): 169 s on 8 vCPUs (AMD EPYC).", "DD-RSH-CAM relaxation, with a search for lower states, in our DFT code, 3 runs (48 atoms): 79 to 379 s each on 8 vCPUs (AMD EPYC, Intel Xeon).", "DD-RSH-CAM band edges of the host in our DFT code (4 atoms): 6 s on 16 vCPUs (AMD EPYC).", "DD-RSH-CAM relaxation of the host's own cell in our DFT code (4 atoms): 24 s on 8 vCPUs (Intel Xeon).", "HSE06 single point of a reference in our DFT code, 2 runs (2 atoms): 17 s each on 8 vCPUs (AMD EPYC).", "r²SCAN+rVV10 single point, with a search for lower states, in our DFT code, 2 runs (48 atoms): 30 to 81 s each on 8 vCPUs (AMD EPYC, Intel Xeon).", "r²SCAN+rVV10 single point of a reference in our DFT code, 2 runs (2 atoms): 4 s each on 8 vCPUs (AMD EPYC)."]}